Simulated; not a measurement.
{"formula": "Y5GeP4", "space_group": "I4/m", "property": "relaxed structure and formation energy", "method": {"name": "r²SCAN", "program": "dft", "known_error": "On compounds other than oxides and halides in our tests, it missed measured formation enthalpies by 0.06 eV per atom and volumes by 1.6% on average. Its competing phases and elements may have used any of our builds. Put on one zero, their energies agreed within 0.13 meV per atom in nine of ten, but about one magnetic run in fifty ended in another state."}, "notes": ["A learned potential took the relaxation's first steps, and DFT finished it. No distortion of lower symmetry was looked for, except any that an order of spins or orbitals brings, so the crystal may be unstable against one.", "The hull is built from a list of measured and predicted phases of these elements, in the same method. Most of those were relaxed by a learned potential and then loosely by DFT, which in a few left the potential's cell as it was.", "In our tests the cohesive energies of 22 transition metals missed by 0.4 eV per atom on average, and a compound carries its elements' errors in proportion.", "The states at the Fermi level are averaged over about 0.1 eV.", "A label such as Y1 counts that element's sites, in the structure's order.", "Our list of phases has no other structure of this formula, so none was compared."], "structure": {"cell": {"a": 9.048, "c": 5.704}, "sites": [["Y", "2a", 0, 0, 0], ["Y", "8h", 0.1938, 0.3968, 0], ["Ge", "2b", 0, 0, 0.5], ["P", "8h", 0.1005, 0.6999, 0]], "relaxed_in": "r²SCAN", "before_relaxation": {"source": "a calculated one from the Alexandria database", "space_group": "I4/m", "cell": {"a": 9.033, "c": 5.709}, "sites": [["Y", "2a", 0, 0, 0], ["Y", "8h", 0.1929, 0.3964, 0], ["Ge", "2b", 0, 0, 0.5], ["P", "8h", 0.1009, 0.6997, 0]]}}, "values": {"formation_energy_eV_per_atom": -1.627, "energy_above_hull_meV_per_atom": 66, "cohesive_energy_eV_per_atom": 5.43, "band_gap_eV": 0.0, "states_at_fermi_level_per_eV_per_atom": 0.37, "unenhanced_sommerfeld_coefficient_mJ_per_K2_per_mol_of_atoms": 0.87, "density_g_per_cm3": 4.56, "volume_Å3_per_atom": 23.35, "magnetic_order": "none", "dimensions_of_bonding": 3, "is_polar": false, "nearest_neighbours_Å": {"Y–P": 2.8, "Y–Ge": 2.85}, "neighbours": {"Y1": "2 Ge at 2.85 Å and 4 P at 2.86 Å", "Y2": "5 P (1 at 2.80, 3 at 2.85 and 1 at 2.87 Å) and 1 Ge at 2.92 Å", "Ge": "6 Y (2 at 2.85 and 4 at 2.92 Å) [octahedron]", "P": "6 Y at 2.80 to 2.87 Å"}, "shortest_distances_of_other_pairs_Å": {"Y–Y": 3.97}, "lowest_mixture_of_other_formulas": [{"formula": "YP", "space_group": "Fm-3m", "share_of_atoms": 0.8, "formation_energy_eV_per_atom": -1.872, "structure_is_from": "the Materials Project"}, {"formula": "YGe", "space_group": "Cmcm", "share_of_atoms": 0.2, "formation_energy_eV_per_atom": -0.977, "structure_is_from": "the Materials Project"}], "energy_above_that_mixture_meV_per_atom": 66}, "notes_on_the_results": {"notes": ["Through its 4 P, Y1 shares edges with 4 Y, and corners with 12 Y (Y–P–Y 91 to 179°). Through its 5 P, Y2 shares edges with 8 Y, and corners with 9 Y (Y–P–Y 91 to 179°). That count leaves out Ge.", "The formation energy is relative to hcp Y (ferromagnetic in r²SCAN, unlike the real metal; the moments lower that metal by about 40 meV per Y atom), diamond Ge and black P (measured enthalpies usually start from red P or else from white P, which lies higher).", "No lower state came from starting with parallel or opposed spins."]}, "run_times": {"relaxation_and_ground_state": ["The learned potential PET-MAD, first guess at the structure, which DFT may not use (10 atoms): 10 s on 4 vCPUs (Intel Xeon).", "r²SCAN single point, 7 runs (10 atoms): from 9 s (45 k-points, spin-polarised) to 14 s (160 k-points, spin-polarised, light settings) on 4 vCPUs (AMD EPYC), summing to 79 s.", "r²SCAN single point, 3 runs (20 atoms, spin-polarised, light settings): from 10 s (80 k-points) to 29 s (96 k-points) on 16 vCPUs (AMD EPYC), summing to 54 s.", "r²SCAN relaxation (10 atoms, 160 k-points, 5 steps): 8 s on 16 vCPUs (AMD EPYC).", "r²SCAN single point with band energies (10 atoms, 180 k-points, bands at 125 k-points): 8 s on 16 vCPUs (AMD EPYC).", "Together these used 25 vCPU-minutes."]}}